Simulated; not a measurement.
{"material": "amorphous Ta₅₈Hf₂₄Nb₁₈ oxide", "family": "optical oxide films and glasses", "design": {"base": "Ta", "second": "Hf", "second_percent": 24, "third": "Nb", "third_percent": 18, "fourth": null, "fourth_percent": 0}, "nominal_atomic_percent": {"Hf": 7.1, "Nb": 5.33, "O": 70.41, "Ta": 17.16}, "method": "One cell of this glass, which learned potentials quenched from the melt and DFT then relaxed. One cell's values scatter about the glass's. Springs kept the hot anions from pairing. So fast a quench leaves more disorder than a real glass has, and the composition may really crystallise or unmix. VASP then calculated the cells in r²SCAN+rVV10 at one k-point, without spin. A cell counts as relaxed if no force is over 0.15 eV/Å. A learned potential proposes how the ions follow a strain or a field, and directions in which it slides are pinned. That can leave one cell's modulus a fifth too high. The moduli are Voigt's averages, an upper bound. Neighbours are counted within 1.32 times the cation's usual distance to its three nearest anions, and their means are over the cations. The mean bond length averages each kind of bond's median. The formation energy is from the elements' crystals and molecules, whose runs had their own cutoff and k-meshes, with no correction. The electrons' responses are plain r²SCAN's. The spectrum is of independent electrons on a finer mesh, with the empty bands raised by HSE06's shift. Tauc's line is fitted where α is 30,000 to 200,000 per cm, and no gap is given where it ends well below the cells' lowest transitions. The index is at 633 nm, from ε∞ in a finite field, with that spectrum's dispersion.", "check_against_measurements": {"summary": "Against measurements on dense films and bulk glasses of oxides and oxynitrides, this method's mean error, and its root-mean-square error in a change, were: density 1% low and 5% (45 cases); Young's modulus 18% low and 21% (29 cases); index 1% high and 3% (34 cases); dielectric constant κ 3% low and 37% (76 cases); Tauc gap 13% low and 23% (31 cases, and 1 with no value). Over amorphous materials of all sorts, they were 1% high and 2% for 50 bond lengths, and 1% high and 13% for 53 coordination numbers. No formation energy or thermal conductivity was compared.", "properties": {"density": {"bar": "met", "least_change_taken_as_resolved": "12%"}, "Young's modulus": {"bar": "missed, with an error in a change of 21% (23% among films), against a bar of 11% and 64% for predicting no change", "least_change_taken_as_resolved": "26%"}, "refractive index": {"bar": "missed, with an error in a change of 4.1% among films, against a bar of 3.5% and 19% for predicting no change", "least_change_taken_as_resolved": "7%"}, "dielectric constant κ": {"bar": "missed, with an error in a change of 37% (45% among films), against a bar of 15% and 90% for predicting no change", "least_change_taken_as_resolved": "57%"}, "Tauc gap": {"bar": "missed, with an error in a change of 23%, against a bar of 9% and 39% for predicting no change", "least_change_taken_as_resolved": "26%"}, "mean bond length": {"bar": "missed, with an error in a change of 2.7% among films, against a bar of 2% and 22% for predicting no change", "least_change_taken_as_resolved": "4%"}, "mean coordination number": {"bar": "missed, with an error in a change of 13% (15% among films), against a bar of 10% and 69% for predicting no change", "least_change_taken_as_resolved": "17%"}}}, "atoms_in_the_cell": {"Hf": 7, "Nb": 5, "O": 69, "Ta": 17}, "density_g_per_cm3": 7.1, "youngs_modulus_gpa": 92.459, "mean_coordination": 5.897, "mean_bond_length_angstrom": 1.996, "formation_energy_ev_per_atom": -3.142, "bulk_modulus_gpa": 75.404, "shear_modulus_gpa": 35.681, "failures": [], "structure_from_the_learned_potential": {"cubic_cell_side_angstrom": 11.205, "positions_angstrom": {"Hf": [[6.13, 0.875, 6.641], [4.64, 4.603, 10.132], [8.484, 4.79, 1.735], [9.679, 6.664, 7.017], [6.642, 5.773, 7.839], [1.341, 2.224, 3.189], [9.495, 6.772, 10.483]], "Nb": [[10.968, 10.558, 10.193], [7.912, 9.363, 8.839], [0.516, 9.66, 6.622], [6.82, 1.533, 3.633], [6.999, 2.481, 10.005]], "O": [[6.784, 1.58, 8.45], [3.482, 4.472, 5.651], [3.396, 3.23, 9.31], [7.099, 0.931, 0.075], [0.866, 3.579, 1.117], [4.022, 7.558, 6.352], [6.387, 10.64, 2.571], [3.703, 10.213, 3.063], [2.565, 1.262, 4.437], [1.617, 10.691, 10.741], [8.046, 5.211, 6.38], [10.798, 8.92, 11.159], [4.696, 2.247, 6.986], [8.849, 6.798, 1.438], [5.816, 5.804, 5.824], [5.296, 4.854, 3.677], [8.321, 5.578, 3.667], [2.08, 6.309, 4.952], [7.213, 3.43, 3.03], [0.807, 3.897, 4.13], [9.314, 9.585, 3.264], [8.419, 1.043, 2.831], [2.54, 5.311, 10.585], [1.292, 9.517, 2.079], [10.872, 6.674, 8.852], [6.615, 10.244, 7.502], [10.86, 5.17, 6.42], [0.234, 3.809, 9.658], [4.256, 11.188, 0.42], [7.824, 0.439, 5.18], [2.008, 6.441, 2.107], [6.086, 9.726, 10.248], [5.21, 9.384, 5.02], [2.856, 8.453, 0.236], [0.365, 6.464, 11.201], [0.243, 7.916, 6.6], [9.105, 10.656, 9.525], [1.757, 3.069, 6.742], [8.831, 2.62, 10.071], [6.614, 4.289, 9.36], [0.419, 10.295, 8.416], [7.101, 8.026, 3.343], [4.034, 8.963, 8.772], [1.993, 5.355, 7.803], [10.359, 10.55, 5.729], [6.884, 2.804, 5.348], [6.369, 7.801, 7.827], [5.397, 1.898, 2.365], [4.334, 10.882, 6.748], [8.474, 6.174, 8.686], [4.682, 5.048, 8.051], [9.283, 7.445, 5.134], [3.139, 3.547, 2.481], [5.08, 6.699, 10.183], [10.883, 7.498, 2.701], [9.589, 3.078, 1.636], [1.963, 1.067, 1.683], [8.113, 8.206, 10.275], [5.387, 2.955, 11.153], [5.277, 0.828, 4.718], [5.344, 8.78, 1.183], [6.687, 4.784, 1.031], [10.787, 1.105, 10.975], [9.076, 8.622, 7.675], [4.247, 5.061, 0.969], [2.116, 9.992, 5.669], [4.346, 7.333, 3.453], [10.964, 1.057, 3.665], [9.43, 4.856, 11.091]], "Ta": [[2.316, 4.807, 1.297], [9.009, 7.628, 3.338], [7.021, 4.649, 4.797], [0.863, 7.816, 1.339], [1.31, 4.688, 5.745], [9.461, 0.017, 4.124], [10.394, 2.984, 11.172], [6.022, 10.774, 0.676], [5.334, 3.786, 2.002], [2.527, 10.645, 1.161], [3.494, 3.528, 7.461], [3.976, 6.237, 4.987], [1.03, 5.432, 9.362], [3.605, 10.992, 4.825], [4.995, 9.003, 7.135], [5.453, 8.856, 3.186], [4.531, 8.377, 10.562]]}}, "structure_relaxed_by_dft": {"cubic_cell_side_angstrom": 11.129, "positions_angstrom": {"Hf": [[6.106, 0.888, 6.573], [4.629, 4.576, 10.078], [8.418, 4.749, 1.715], [9.612, 6.614, 6.998], [6.581, 5.758, 7.803], [1.312, 2.243, 3.096], [9.438, 6.769, 10.458]], "Nb": [[10.885, 10.456, 10.151], [7.843, 9.319, 8.776], [0.499, 9.579, 6.587], [6.78, 1.493, 3.576], [6.985, 2.456, 9.928]], "O": [[6.762, 1.535, 8.393], [3.432, 4.403, 5.596], [3.375, 3.189, 9.287], [7.107, 0.946, 0.101], [0.863, 3.539, 1.131], [3.989, 7.5, 6.293], [6.357, 10.579, 2.59], [3.665, 10.155, 3.014], [2.53, 1.298, 4.372], [1.607, 10.566, 10.655], [7.996, 5.194, 6.355], [10.699, 8.769, 11.101], [4.688, 2.263, 6.936], [8.785, 6.766, 1.421], [5.767, 5.751, 5.804], [5.251, 4.828, 3.658], [8.285, 5.527, 3.646], [2.034, 6.264, 4.919], [7.13, 3.401, 2.99], [0.748, 3.887, 4.071], [9.258, 9.498, 3.167], [8.373, 1.028, 2.764], [2.572, 5.328, 10.473], [1.23, 9.484, 2.1], [10.813, 6.675, 8.843], [6.572, 10.178, 7.418], [10.771, 5.096, 6.438], [0.267, 3.774, 9.584], [4.225, 0.004, 0.386], [7.774, 0.41, 5.116], [2.048, 6.425, 2.164], [6.031, 9.701, 10.148], [5.15, 9.347, 4.995], [2.856, 8.399, 0.293], [0.433, 6.348, 0.064], [0.262, 7.829, 6.572], [9.034, 10.596, 9.49], [1.715, 3.003, 6.703], [8.815, 2.596, 9.943], [6.586, 4.254, 9.289], [0.384, 10.222, 8.37], [7.04, 7.955, 3.355], [3.945, 8.902, 8.708], [2.004, 5.319, 7.724], [10.264, 10.439, 5.675], [6.865, 2.759, 5.318], [6.323, 7.781, 7.78], [5.353, 1.832, 2.297], [4.291, 10.849, 6.712], [8.41, 6.151, 8.664], [4.631, 5.026, 8.012], [9.211, 7.408, 5.134], [3.124, 3.543, 2.43], [5.099, 6.675, 10.093], [10.827, 7.375, 2.746], [9.515, 3.039, 1.632], [1.952, 1.072, 1.61], [8.034, 8.167, 10.221], [5.356, 2.918, 11.093], [5.23, 0.845, 4.669], [5.355, 8.753, 1.164], [6.629, 4.764, 0.99], [10.719, 1.07, 10.937], [9.035, 8.584, 7.635], [4.217, 5.066, 0.959], [2.097, 9.93, 5.64], [4.291, 7.296, 3.417], [10.899, 1.047, 3.601], [9.386, 4.822, 11.016]], "Ta": [[2.282, 4.836, 1.25], [8.95, 7.56, 3.331], [6.971, 4.605, 4.775], [0.87, 7.761, 1.383], [1.281, 4.631, 5.699], [9.413, 11.122, 4.063], [10.341, 2.962, 11.091], [5.992, 10.736, 0.686], [5.271, 3.735, 1.97], [2.522, 10.553, 1.163], [3.442, 3.496, 7.434], [3.936, 6.17, 4.935], [1.038, 5.413, 9.288], [3.553, 10.948, 4.792], [4.937, 8.966, 7.072], [5.406, 8.801, 3.164], [4.513, 8.345, 10.474]]}}, "run_times": ["melt and quench on the learned potential PET-MAD-S 1.6 (with VASP's single points, to correct its pressure), 6 runs (98 atoms): 7,192 to 8,158 s each on 4 vCPUs (AMD EPYC).", "r²SCAN+rVV10 relaxation in VASP, 6 runs (98 atoms): 455 to 1,775 s each on 16 vCPUs (AMD EPYC, Intel Xeon).", "r²SCAN response to a field in VASP, 4 runs (98 atoms): 1,012 to 2,975 s each on 16 vCPUs (AMD EPYC, Intel Xeon).", "r²SCAN+rVV10 force constants in VASP, 4 runs (98 atoms): 983 to 1,577 s each on 16 vCPUs (AMD EPYC).", "r²SCAN+rVV10 elastic constants in VASP, 6 runs (98 atoms): 783 to 1,620 s each on 16 vCPUs (AMD EPYC, Intel Xeon).", "HSE06 levels in VASP, 4 runs (98 atoms): 162 to 428 s each on 16 vCPUs (AMD EPYC, Intel Xeon).", "r²SCAN optical spectrum in VASP, 4 runs (98 atoms): 898 to 1,053 s each on 16 vCPUs (AMD EPYC)."]}